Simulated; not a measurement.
{"material": "amorphous Si₀.₆P₀.₄O₂.₂ on GaN", "family": "amorphous insulators on GaN and silicon carbide", "design": {"channel": "GaN", "host": "Si", "guest": "P", "share": 0.4, "nitrogen": 0}, "what": "one periodic stack of amorphous Si₀.₆P₀.₄O₂.₂ and GaN(0001), with two interfaces", "formula": "Ga120H18N120O86P14Si21", "method": "Quenched from the melt with the learned potential PET-MAD, and partly relaxed in r²SCAN with the channel's inner planes held. The barriers use this stack's line-up, HSE06 edges for the channel, and dielectric-dependent PBE0 edges for the vibrating glass. The channel is two mirrored halves, whose backs are capped with hydrogen and face each other across a gap.", "check_against_measurements": {"summary": "Barriers for holes were compared with 18 photoemission values from three groups, mostly of simple oxides on GaN. A change of insulator within one group's values was 0.63 eV off, against 1.03 eV for predicting no change, but among the metal oxides alone it was hardly better than predicting no change. Barriers for electrons failed the same check (1.6 eV off, no better than no change), and oxynitrides, the interface's own dipole and the other properties are unchecked.", "properties": {"barrier for holes": {"bar": "missed, with an error in a change of 0.63 eV, where 0.5 was allowed and predicting no change gives 1.03", "least_change_taken_as_resolved": "0.65 eV"}}, "failed": {"barrier for electrons": "an error in a change of 1.63 eV, against a bar of 0.50 and 1.60 for predicting no change"}}, "known_limit": "Against 12 measured cases on GaN and SiC, ten of this method's conduction edges were within about 0.8 eV, as often high as low. MgO's was about 3 eV too low, and that of an oxide of Al and Ti 1.5 eV too high. So a change in the barrier for electrons between insulators was no better than predicting none.", "caveats": ["By our own rule, a cell is partly crystallised if its cations' strongest Bragg peak is over half a perfect crystal's. Glassy ones have 0.15 to 0.4 of it, and some lie between.", "The hybrid's gaps of these glasses can miss those of real films by about 2 eV either way. Silica's is 9.9 eV against a measured 8.9 (Afanas'ev and Stesmans, 2000), and MgO's barriers on GaN are 2.3 eV for holes and 0.1 for electrons, against a measured 1.2 and 2.8 (Supardan and colleagues, 2019)."], "against_photoemission": "This very pair wasn't compared. In the check's SiO₂ on GaN, the barrier for holes is within 0.1 eV of the median of 2 series of measurements (whose values span 1.2 eV). This design may miss by another amount.", "quench_ps": 13.8, "partly_crystallised": false, "strongest_bragg_peak_of_the_cations": 0.246, "barriers_ev": {"electrons": 4.926, "holes": 1.695}, "r2scan_gap_at_one_k_point_ev": 0.171, "largest_force_left_ev_angstrom": 0.038, "structure_from_learned_potential": {"lattice_angstrom": [[9.567, 5.524, 0.0], [-9.567, 5.524, 0.0], [0.0, 0.0, 46.877]], "sites_fractional": [["Ga", 0.9993, 0.4983, 0.5989], ["Ga", 0.1689, 0.841, 0.5991], ["Ga", 0.9967, 0.998, 0.5948], ["Ga", 0.1666, 0.3277, 0.5988], ["Ga", 0.337, 0.6731, 0.5997], ["Ga", 0.3374, 0.1705, 0.5962], ["Ga", 0.5015, 0.5029, 0.6012], ["Ga", 0.6692, 0.8359, 0.5978], ["Ga", 0.5057, 0.0031, 0.5971], ["Ga", 0.6674, 0.3334, 0.598], ["Ga", 0.8362, 0.6688, 0.5985], ["Ga", 0.8351, 0.1683, 0.5977], ["N", 0.1672, 0.6698, 0.5869], ["N", 0.3391, 0.0034, 0.5848], ["N", 0.1677, 0.165, 0.5834], ["N", 0.3326, 0.5014, 0.5871], ["N", 0.5009, 0.833, 0.584], ["N", 0.5033, 0.3405, 0.5846], ["N", 0.6681, 0.6679, 0.5862], ["N", 0.832, 0.0013, 0.5831], ["N", 0.6705, 0.1704, 0.5836], ["N", 0.8333, 0.5013, 0.5851], ["N", 0.0001, 0.8301, 0.5835], ["N", 0.0039, 0.3328, 0.5851], ["Ga", 0.1668, 0.6671, 0.5441], ["Ga", 0.3341, 0.0002, 0.543], ["Ga", 0.1668, 0.1669, 0.5424], ["Ga", 0.3335, 0.5003, 0.5442], ["Ga", 0.5, 0.833, 0.5429], ["Ga", 0.5011, 0.3353, 0.5432], ["Ga", 0.6668, 0.6666, 0.5438], ["Ga", 0.8326, 0.0001, 0.5423], ["Ga", 0.6673, 0.1673, 0.5427], ["Ga", 0.8331, 0.5001, 0.5434], ["Ga", 0.9999, 0.8321, 0.5426], ["Ga", 0.0005, 0.3329, 0.5433], ["N", 0.0, 0.5, 0.5295], ["N", 0.1667, 0.8333, 0.5295], ["N", 0.0, 0.0, 0.5295], ["N", 0.1667, 0.3333, 0.5295], ["N", 0.3333, 0.6667, 0.5295], ["N", 0.3333, 0.1667, 0.5295], ["N", 0.5, 0.5, 0.5295], ["N", 0.6667, 0.8333, 0.5295], ["N", 0.5, 0.0, 0.5295], ["N", 0.6667, 0.3333, 0.5295], ["N", 0.8333, 0.6667, 0.5295], ["N", 0.8333, 0.1667, 0.5295], ["Ga", 0.0, 0.5, 0.4877], ["Ga", 0.1667, 0.8333, 0.4877], ["Ga", 0.0, 0.0, 0.4877], ["Ga", 0.1667, 0.3333, 0.4877], ["Ga", 0.3333, 0.6667, 0.4877], ["Ga", 0.3333, 0.1667, 0.4877], ["Ga", 0.5, 0.5, 0.4877], ["Ga", 0.6667, 0.8333, 0.4877], ["Ga", 0.5, 0.0, 0.4877], ["Ga", 0.6667, 0.3333, 0.4877], ["Ga", 0.8333, 0.6667, 0.4877], ["Ga", 0.8333, 0.1667, 0.4877], ["N", 0.1667, 0.6667, 0.4741], ["N", 0.3333, 1.0, 0.4741], ["N", 0.1667, 0.1667, 0.4741], ["N", 0.3333, 0.5, 0.4741], ["N", 0.5, 0.8333, 0.4741], ["N", 0.5, 0.3333, 0.4741], ["N", 0.6667, 0.6667, 0.4741], ["N", 0.8333, 1.0, 0.4741], ["N", 0.6667, 0.1667, 0.4741], ["N", 0.8333, 0.5, 0.4741], ["N", 0.0, 0.8333, 0.4741], ["N", 1.0, 0.3333, 0.4741], ["Ga", 0.1667, 0.6667, 0.4323], ["Ga", 0.3333, 1.0, 0.4323], ["Ga", 0.1667, 0.1667, 0.4323], ["Ga", 0.3333, 0.5, 0.4323], ["Ga", 0.5, 0.8333, 0.4323], ["Ga", 0.5, 0.3333, 0.4323], ["Ga", 0.6667, 0.6667, 0.4323], ["Ga", 0.8333, 1.0, 0.4323], ["Ga", 0.6667, 0.1667, 0.4323], ["Ga", 0.8333, 0.5, 0.4323], ["Ga", 0.0, 0.8333, 0.4323], ["Ga", 1.0, 0.3333, 0.4323], ["N", 0.0, 0.5, 0.4187], ["N", 0.1667, 0.8333, 0.4187], ["N", 0.0, 0.0, 0.4187], ["N", 0.1667, 0.3333, 0.4187], ["N", 0.3333, 0.6667, 0.4187], ["N", 0.3333, 0.1667, 0.4187], ["N", 0.5, 0.5, 0.4187], ["N", 0.6667, 0.8333, 0.4187], ["N", 0.5, 0.0, 0.4187], ["N", 0.6667, 0.3333, 0.4187], ["N", 0.8333, 0.6667, 0.4187], ["N", 0.8333, 0.1667, 0.4187], ["Ga", 0.0, 0.5, 0.3769], ["Ga", 0.1667, 0.8333, 0.3769], ["Ga", 0.0, 0.0, 0.3769], ["Ga", 0.1667, 0.3333, 0.3769], ["Ga", 0.3333, 0.6667, 0.3769], ["Ga", 0.3333, 0.1667, 0.3769], ["Ga", 0.5, 0.5, 0.3769], ["Ga", 0.6667, 0.8333, 0.3769], ["Ga", 0.5, 0.0, 0.3769], ["Ga", 0.6667, 0.3333, 0.3769], ["Ga", 0.8333, 0.6667, 0.3769], ["Ga", 0.8333, 0.1667, 0.3769], ["N", 0.1667, 0.6667, 0.3633], ["N", 0.3333, 1.0, 0.3633], ["N", 0.1667, 0.1667, 0.3633], ["N", 0.3333, 0.5, 0.3633], ["N", 0.5, 0.8333, 0.3633], ["N", 0.5, 0.3333, 0.3633], ["N", 0.6667, 0.6667, 0.3633], ["N", 0.8333, 1.0, 0.3633], ["N", 0.6667, 0.1667, 0.3633], ["N", 0.8333, 0.5, 0.3633], ["N", 0.0, 0.8333, 0.3633], ["N", 1.0, 0.3333, 0.3633], ["H", 0.3333, 1.0, 0.3415], ["H", 0.1667, 0.1667, 0.3415], ["H", 0.3333, 0.5, 0.3415], ["H", 0.5, 0.8333, 0.3415], ["H", 0.6667, 0.6667, 0.3415], ["H", 0.6667, 0.1667, 0.3415], ["H", 0.8333, 0.5, 0.3415], ["H", 0.0, 0.8333, 0.3415], ["H", 1.0, 0.3333, 0.3415], ["Ga", 0.0078, 0.4994, 0.0009], ["Ga", 0.1698, 0.8324, 0.0025], ["Ga", 0.001, 0.9965, 0.0024], ["Ga", 0.1638, 0.333, 0.0031], ["Ga", 0.3334, 0.6681, 0.9999], ["Ga", 0.339, 0.1699, 0.0011], ["Ga", 0.5063, 0.4987, 1.0], ["Ga", 0.6689, 0.8296, 0.0009], ["Ga", 0.5011, 0.9985, 0.0003], ["Ga", 0.6759, 0.3235, 0.9951], ["Ga", 0.8328, 0.6618, 0.0018], ["Ga", 0.83, 0.1572, 0.0028], ["N", 0.1697, 0.6668, 0.0155], ["N", 0.3353, 0.0027, 0.0143], ["N", 0.1676, 0.1659, 0.0144], ["N", 0.3361, 0.4999, 0.012], ["N", 0.5034, 0.8325, 0.0136], ["N", 0.5115, 0.3335, 0.0119], ["N", 0.6676, 0.6633, 0.0155], ["N", 0.8355, 0.9924, 0.015], ["N", 0.6641, 0.1617, 0.0145], ["N", 0.8363, 0.4942, 0.0117], ["N", 0.0012, 0.8301, 0.0136], ["N", 0.9963, 0.3273, 0.0151], ["Ga", 0.1672, 0.6664, 0.0562], ["Ga", 0.3343, 0.0008, 0.0557], ["Ga", 0.167, 0.1664, 0.0561], ["Ga", 0.3348, 0.5011, 0.0551], ["Ga", 0.5008, 0.8338, 0.0553], ["Ga", 0.5031, 0.3339, 0.0544], ["Ga", 0.6666, 0.6665, 0.0561], ["Ga", 0.8332, 0.9986, 0.0562], ["Ga", 0.6654, 0.1666, 0.0555], ["Ga", 0.8329, 0.4977, 0.0545], ["Ga", 0.0, 0.8326, 0.0558], ["Ga", 0.9991, 0.3327, 0.0563], ["N", 0.0, 0.5, 0.0691], ["N", 0.1667, 0.8333, 0.0691], ["N", 0.0, 0.0, 0.0691], ["N", 0.1667, 0.3333, 0.0691], ["N", 0.3333, 0.6667, 0.0691], ["N", 0.3333, 0.1667, 0.0691], ["N", 0.5, 0.5, 0.0691], ["N", 0.6667, 0.8333, 0.0691], ["N", 0.5, 0.0, 0.0691], ["N", 0.6667, 0.3333, 0.0691], ["N", 0.8333, 0.6667, 0.0691], ["N", 0.8333, 0.1667, 0.0691], ["Ga", 0.0, 0.5, 0.1108], ["Ga", 0.1667, 0.8333, 0.1108], ["Ga", 0.0, 0.0, 0.1108], ["Ga", 0.1667, 0.3333, 0.1108], ["Ga", 0.3333, 0.6667, 0.1108], ["Ga", 0.3333, 0.1667, 0.1108], ["Ga", 0.5, 0.5, 0.1108], ["Ga", 0.6667, 0.8333, 0.1108], ["Ga", 0.5, 0.0, 0.1108], ["Ga", 0.6667, 0.3333, 0.1108], ["Ga", 0.8333, 0.6667, 0.1108], ["Ga", 0.8333, 0.1667, 0.1108], ["N", 0.1667, 0.6667, 0.1245], ["N", 0.3333, 1.0, 0.1245], ["N", 0.1667, 0.1667, 0.1245], ["N", 0.3333, 0.5, 0.1245], ["N", 0.5, 0.8333, 0.1245], ["N", 0.5, 0.3333, 0.1245], ["N", 0.6667, 0.6667, 0.1245], ["N", 0.8333, 1.0, 0.1245], ["N", 0.6667, 0.1667, 0.1245], ["N", 0.8333, 0.5, 0.1245], ["N", 0.0, 0.8333, 0.1245], ["N", 1.0, 0.3333, 0.1245], ["Ga", 0.1667, 0.6667, 0.1662], ["Ga", 0.3333, 1.0, 0.1662], ["Ga", 0.1667, 0.1667, 0.1662], ["Ga", 0.3333, 0.5, 0.1662], ["Ga", 0.5, 0.8333, 0.1662], ["Ga", 0.5, 0.3333, 0.1662], ["Ga", 0.6667, 0.6667, 0.1662], ["Ga", 0.8333, 1.0, 0.1662], ["Ga", 0.6667, 0.1667, 0.1662], ["Ga", 0.8333, 0.5, 0.1662], ["Ga", 0.0, 0.8333, 0.1662], ["Ga", 1.0, 0.3333, 0.1662], ["N", 0.0, 0.5, 0.1799], ["N", 0.1667, 0.8333, 0.1799], ["N", 0.0, 0.0, 0.1799], ["N", 0.1667, 0.3333, 0.1799], ["N", 0.3333, 0.6667, 0.1799], ["N", 0.3333, 0.1667, 0.1799], ["N", 0.5, 0.5, 0.1799], ["N", 0.6667, 0.8333, 0.1799], ["N", 0.5, 0.0, 0.1799], ["N", 0.6667, 0.3333, 0.1799], ["N", 0.8333, 0.6667, 0.1799], ["N", 0.8333, 0.1667, 0.1799], ["Ga", 0.0, 0.5, 0.2216], ["Ga", 0.1667, 0.8333, 0.2216], ["Ga", 0.0, 0.0, 0.2216], ["Ga", 0.1667, 0.3333, 0.2216], ["Ga", 0.3333, 0.6667, 0.2216], ["Ga", 0.3333, 0.1667, 0.2216], ["Ga", 0.5, 0.5, 0.2216], ["Ga", 0.6667, 0.8333, 0.2216], ["Ga", 0.5, 0.0, 0.2216], ["Ga", 0.6667, 0.3333, 0.2216], ["Ga", 0.8333, 0.6667, 0.2216], ["Ga", 0.8333, 0.1667, 0.2216], ["N", 0.1667, 0.6667, 0.2353], ["N", 0.3333, 1.0, 0.2353], ["N", 0.1667, 0.1667, 0.2353], ["N", 0.3333, 0.5, 0.2353], ["N", 0.5, 0.8333, 0.2353], ["N", 0.5, 0.3333, 0.2353], ["N", 0.6667, 0.6667, 0.2353], ["N", 0.8333, 1.0, 0.2353], ["N", 0.6667, 0.1667, 0.2353], ["N", 0.8333, 0.5, 0.2353], ["N", 0.0, 0.8333, 0.2353], ["N", 1.0, 0.3333, 0.2353], ["H", 0.3333, 1.0, 0.257], ["H", 0.1667, 0.1667, 0.257], ["H", 0.3333, 0.5, 0.257], ["H", 0.5, 0.8333, 0.257], ["H", 0.6667, 0.6667, 0.257], ["H", 0.6667, 0.1667, 0.257], ["H", 0.8333, 0.5, 0.257], ["H", 0.0, 0.8333, 0.257], ["H", 1.0, 0.3333, 0.257], ["O", 0.6848, 0.7656, 0.7299], ["Si", 0.0784, 0.9462, 0.6519], ["O", 0.4573, 0.9768, 0.9609], ["O", 0.297, 0.0352, 0.8381], ["O", 0.9142, 0.0676, 0.8192], ["O", 0.5896, 0.595, 0.8671], ["O", 0.1417, 0.3053, 0.9614], ["O", 0.5935, 0.412, 0.6766], ["O", 0.7803, 0.1831, 0.7187], ["O", 0.9471, 0.4393, 0.6348], ["O", 0.0179, 0.3944, 0.691], ["O", 0.8737, 0.993, 0.9224], ["O", 0.8385, 0.1457, 0.7707], ["P", 0.7717, 0.3487, 0.8329], ["O", 0.2576, 0.6582, 0.8808], ["Si", 0.9992, 0.1588, 0.8465], ["O", 0.478, 0.0554, 0.7772], ["O", 0.9729, 0.9684, 0.6326], ["Si", 0.8179, 0.2531, 0.7501], ["O", 0.1579, 0.0915, 0.6708], ["O", 0.3269, 0.2127, 0.9631], ["Si", 0.1849, 0.1894, 0.9509], ["O", 0.0594, 0.6352, 0.912], ["O", 0.7936, 0.1055, 0.9662], ["Si", 0.4502, 0.4907, 0.6719], ["Si", 0.4814, 0.4596, 0.7862], ["Si", 0.9616, 0.4694, 0.6685], ["O", 0.9218, 0.5895, 0.6822], ["O", 0.3489, 0.7674, 0.693], ["O", 0.0471, 0.0287, 0.9607], ["O", 0.9908, 0.8364, 0.6771], ["P", 0.0599, 0.4252, 0.8169], ["P", 0.3341, 0.9757, 0.8656], ["O", 0.3194, 0.4656, 0.8677], ["P", 0.2445, 0.7408, 0.7207], ["O", 0.8108, 0.6645, 0.9627], ["O", 0.5682, 0.864, 0.7679], ["Si", 0.5785, 0.2246, 0.785], ["O", 0.1415, 0.7822, 0.7149], ["P", 0.2928, 0.6598, 0.6664], ["O", 0.1436, 0.5712, 0.8249], ["Si", 0.4521, 0.4682, 0.8518], ["O", 0.0723, 0.1386, 0.7742], ["P", 0.6406, 0.3128, 0.6673], ["O", 0.4202, 0.3096, 0.8563], ["O", 0.3302, 0.328, 0.6788], ["O", 0.3465, 0.7173, 0.9614], ["Si", 0.6076, 0.6978, 0.8932], ["O", 0.1944, 0.8316, 0.9636], ["Si", 0.0735, 0.4252, 0.723], ["O", 0.6773, 0.7955, 0.9622], ["Si", 0.286, 0.1567, 0.8579], ["O", 0.5419, 0.0025, 0.6356], ["O", 0.0168, 0.869, 0.9156], ["Si", 0.9076, 0.0593, 0.7845], ["O", 0.0875, 0.5046, 0.9665], ["O", 0.6201, 0.2832, 0.6354], ["O", 0.3182, 0.0837, 0.886], ["O", 0.1987, 0.5853, 0.727], ["P", 0.6665, 0.628, 0.7155], ["O", 0.3422, 0.2064, 0.6348], ["O", 0.4511, 0.4897, 0.8184], ["O", 0.6684, 0.8638, 0.6372], ["Si", 0.3059, 0.5528, 0.8932], ["P", 0.3276, 0.8395, 0.9515], ["O", 0.4579, 0.9621, 0.8665], ["P", 0.187, 0.7286, 0.8968], ["O", 0.8384, 0.6596, 0.639], ["O", 0.1358, 0.1415, 0.9179], ["O", 0.6963, 0.2799, 0.7607], ["O", 0.6658, 0.999, 0.6792], ["O", 0.9544, 0.4037, 0.7457], ["Si", 0.6371, 0.0969, 0.7014], ["O", 0.8976, 0.108, 0.8738], ["O", 0.5457, 0.5318, 0.9609], ["Si", 0.0821, 0.4046, 0.9418], ["O", 0.191, 0.8335, 0.8739], ["Si", 0.7808, 0.0188, 0.8971], ["O", 0.6804, 0.8614, 0.8856], ["O", 0.3323, 0.3808, 0.7697], ["O", 0.4571, 0.6476, 0.9077], ["O", 0.3137, 0.8358, 0.9185], ["O", 0.1333, 0.327, 0.7343], ["P", 0.2458, 0.2294, 0.6544], ["O", 0.3627, 0.7286, 0.6385], ["O", 0.6956, 0.6728, 0.9187], ["O", 0.7919, 0.2948, 0.8603], ["O", 0.8114, 0.8939, 0.777], ["P", 0.008, 0.988, 0.9255], ["O", 0.7026, 0.5433, 0.7334], ["P", 0.6709, 0.9983, 0.6462], ["O", 0.7054, 0.2836, 0.9577], ["O", 0.8058, 0.1288, 0.6365], ["O", 0.5281, 0.0024, 0.7251], ["O", 0.7066, 0.0912, 0.9144], ["O", 0.062, 0.3237, 0.8406], ["Si", 0.1658, 0.3058, 0.767], ["O", 0.3281, 0.5466, 0.6736], ["O", 0.5238, 0.3374, 0.7855], ["O", 0.1637, 0.2858, 0.6383], ["Si", 0.7726, 0.1981, 0.942], ["O", 0.93, 0.3063, 0.9298], ["O", 0.198, 0.4559, 0.9174], ["Si", 0.6579, 0.7836, 0.7639], ["O", 0.1391, 0.6105, 0.6645], ["O", 0.7599, 0.4763, 0.8315], ["P", 0.8763, 0.6869, 0.6703], ["O", 0.5595, 0.1705, 0.6848], ["O", 0.5166, 0.5637, 0.7028], ["P", 0.6805, 0.665, 0.9514], ["O", 0.3282, 0.8065, 0.7488], ["O", 0.1359, 0.1428, 0.854], ["O", 0.6435, 0.2231, 0.816], ["O", 0.5797, 0.6234, 0.7758], ["O", 0.9004, 0.3674, 0.8107], ["O", 0.1134, 0.3838, 0.7895], ["O", 0.7537, 0.6858, 0.6867], ["Si", 0.4816, 0.9387, 0.7564], ["O", 0.1734, 0.8951, 0.6362], ["O", 0.789, 0.3476, 0.6755], ["O", 0.5035, 0.5302, 0.6398]]}, "structure_after_r2scan": {"lattice_angstrom": [[9.567, 5.524, 0.0], [-9.567, 5.524, 0.0], [0.0, 0.0, 46.877]], "sites_fractional": [["Ga", 0.9981, 0.4989, 0.5987], ["Ga", 0.1689, 0.8432, 0.5993], ["Ga", 0.9962, 0.9989, 0.5952], ["Ga", 0.1651, 0.3284, 0.5985], ["Ga", 0.3351, 0.6752, 0.5995], ["Ga", 0.3373, 0.1718, 0.5968], ["Ga", 0.4988, 0.5044, 0.601], ["Ga", 0.6687, 0.8363, 0.598], ["Ga", 0.5065, 0.0046, 0.5976], ["Ga", 0.6665, 0.3333, 0.5985], ["Ga", 0.8346, 0.6692, 0.5987], ["Ga", 0.8348, 0.169, 0.5976], ["N", 0.1656, 0.6713, 0.5866], ["N", 0.3401, 0.0054, 0.585], ["N", 0.1676, 0.1657, 0.5835], ["N", 0.3302, 0.503, 0.5867], ["N", 0.5005, 0.8339, 0.5842], ["N", 0.5029, 0.342, 0.5849], ["N", 0.6668, 0.6683, 0.5861], ["N", 0.8315, 0.0014, 0.5831], ["N", 0.6704, 0.171, 0.5835], ["N", 0.8317, 0.5017, 0.5852], ["N", 0.9991, 0.831, 0.5837], ["N", 0.0028, 0.3333, 0.5848], ["Ga", 0.1665, 0.6674, 0.5441], ["Ga", 0.3345, 0.0007, 0.5433], ["Ga", 0.1669, 0.1668, 0.5426], ["Ga", 0.3331, 0.5006, 0.5442], ["Ga", 0.5001, 0.8333, 0.5431], ["Ga", 0.5011, 0.3355, 0.5435], ["Ga", 0.6666, 0.6667, 0.5439], ["Ga", 0.8325, 0.0002, 0.5425], ["Ga", 0.6673, 0.1673, 0.5428], ["Ga", 0.8326, 0.5001, 0.5436], ["Ga", 0.9997, 0.8322, 0.5428], ["Ga", 0.0003, 0.3329, 0.5433], ["N", 0.0, 0.5, 0.5295], ["N", 0.1667, 0.8333, 0.5295], ["N", 0.0, 0.0, 0.5295], ["N", 0.1667, 0.3333, 0.5295], ["N", 0.3333, 0.6667, 0.5295], ["N", 0.3333, 0.1667, 0.5295], ["N", 0.5, 0.5, 0.5295], ["N", 0.6667, 0.8333, 0.5295], ["N", 0.5, 0.0, 0.5295], ["N", 0.6667, 0.3333, 0.5295], ["N", 0.8333, 0.6667, 0.5295], ["N", 0.8333, 0.1667, 0.5295], ["Ga", 0.0, 0.5, 0.4877], ["Ga", 0.1667, 0.8333, 0.4877], ["Ga", 0.0, 0.0, 0.4877], ["Ga", 0.1667, 0.3333, 0.4877], ["Ga", 0.3333, 0.6667, 0.4877], ["Ga", 0.3333, 0.1667, 0.4877], ["Ga", 0.5, 0.5, 0.4877], ["Ga", 0.6667, 0.8333, 0.4877], ["Ga", 0.5, 0.0, 0.4877], ["Ga", 0.6667, 0.3333, 0.4877], ["Ga", 0.8333, 0.6667, 0.4877], ["Ga", 0.8333, 0.1667, 0.4877], ["N", 0.1667, 0.6667, 0.4741], ["N", 0.3333, 1.0, 0.4741], ["N", 0.1667, 0.1667, 0.4741], ["N", 0.3333, 0.5, 0.4741], ["N", 0.5, 0.8333, 0.4741], ["N", 0.5, 0.3333, 0.4741], ["N", 0.6667, 0.6667, 0.4741], ["N", 0.8333, 1.0, 0.4741], ["N", 0.6667, 0.1667, 0.4741], ["N", 0.8333, 0.5, 0.4741], ["N", 0.0, 0.8333, 0.4741], ["N", 1.0, 0.3333, 0.4741], ["Ga", 0.1667, 0.6667, 0.4323], ["Ga", 0.3333, 1.0, 0.4323], ["Ga", 0.1667, 0.1667, 0.4323], ["Ga", 0.3333, 0.5, 0.4323], ["Ga", 0.5, 0.8333, 0.4323], ["Ga", 0.5, 0.3333, 0.4323], ["Ga", 0.6667, 0.6667, 0.4323], ["Ga", 0.8333, 1.0, 0.4323], ["Ga", 0.6667, 0.1667, 0.4323], ["Ga", 0.8333, 0.5, 0.4323], ["Ga", 0.0, 0.8333, 0.4323], ["Ga", 1.0, 0.3333, 0.4323], ["N", 0.0, 0.5, 0.4187], ["N", 0.1667, 0.8333, 0.4187], ["N", 0.0, 0.0, 0.4187], ["N", 0.1667, 0.3333, 0.4187], ["N", 0.3333, 0.6667, 0.4187], ["N", 0.3333, 0.1667, 0.4187], ["N", 0.5, 0.5, 0.4187], ["N", 0.6667, 0.8333, 0.4187], ["N", 0.5, 0.0, 0.4187], ["N", 0.6667, 0.3333, 0.4187], ["N", 0.8333, 0.6667, 0.4187], ["N", 0.8333, 0.1667, 0.4187], ["Ga", 0.0, 0.5, 0.3769], ["Ga", 0.1667, 0.8333, 0.3769], ["Ga", 0.0, 0.0, 0.3769], ["Ga", 0.1667, 0.3333, 0.3769], ["Ga", 0.3333, 0.6667, 0.3769], ["Ga", 0.3333, 0.1667, 0.3769], ["Ga", 0.5, 0.5, 0.3769], ["Ga", 0.6667, 0.8333, 0.3769], ["Ga", 0.5, 0.0, 0.3769], ["Ga", 0.6667, 0.3333, 0.3769], ["Ga", 0.8333, 0.6667, 0.3769], ["Ga", 0.8333, 0.1667, 0.3769], ["N", 0.1667, 0.6667, 0.3633], ["N", 0.3333, 1.0, 0.3633], ["N", 0.1667, 0.1667, 0.3633], ["N", 0.3333, 0.5, 0.3633], ["N", 0.5, 0.8333, 0.3633], ["N", 0.5, 0.3333, 0.3633], ["N", 0.6667, 0.6667, 0.3633], ["N", 0.8333, 1.0, 0.3633], ["N", 0.6667, 0.1667, 0.3633], ["N", 0.8333, 0.5, 0.3633], ["N", 0.0, 0.8333, 0.3633], ["N", 1.0, 0.3333, 0.3633], ["H", 0.3333, 1.0, 0.3415], ["H", 0.1667, 0.1667, 0.3415], ["H", 0.3333, 0.5, 0.3415], ["H", 0.5, 0.8333, 0.3415], ["H", 0.6667, 0.6667, 0.3415], ["H", 0.6667, 0.1667, 0.3415], ["H", 0.8333, 0.5, 0.3415], ["H", 0.0, 0.8333, 0.3415], ["H", 1.0, 0.3333, 0.3415], ["Ga", 0.0059, 0.5002, 0.0007], ["Ga", 0.168, 0.8331, 0.0022], ["Ga", 0.9987, 0.9972, 0.0019], ["Ga", 0.1618, 0.3336, 0.0027], ["Ga", 0.3315, 0.6692, 0.9994], ["Ga", 0.3364, 0.1703, 0.0004], ["Ga", 0.5041, 0.4998, 0.9997], ["Ga", 0.6666, 0.8305, 0.0007], ["Ga", 0.4997, 0.9995, 0.9997], ["Ga", 0.6732, 0.3246, 0.9951], ["Ga", 0.8306, 0.6627, 0.001], ["Ga", 0.8274, 0.1582, 0.0023], ["N", 0.1682, 0.6676, 0.0154], ["N", 0.334, 0.0037, 0.0141], ["N", 0.1656, 0.1666, 0.0142], ["N", 0.3341, 0.5008, 0.0119], ["N", 0.5014, 0.8335, 0.0134], ["N", 0.5086, 0.3342, 0.0117], ["N", 0.6661, 0.6642, 0.0154], ["N", 0.8336, 0.9936, 0.0147], ["N", 0.6619, 0.1626, 0.0145], ["N", 0.8345, 0.4957, 0.0116], ["N", 0.9992, 0.8308, 0.0133], ["N", 0.9946, 0.3279, 0.0149], ["Ga", 0.1671, 0.6666, 0.0561], ["Ga", 0.3342, 0.0011, 0.0555], ["Ga", 0.1668, 0.1665, 0.0559], ["Ga", 0.3345, 0.5013, 0.055], ["Ga", 0.5005, 0.834, 0.0551], ["Ga", 0.5027, 0.3338, 0.0543], ["Ga", 0.6665, 0.6666, 0.056], ["Ga", 0.833, 0.9988, 0.056], ["Ga", 0.665, 0.1665, 0.0554], ["Ga", 0.8326, 0.4982, 0.0544], ["Ga", 0.9997, 0.8326, 0.0556], ["Ga", 0.9988, 0.3326, 0.0561], ["N", 0.0, 0.5, 0.0691], ["N", 0.1667, 0.8333, 0.0691], ["N", 0.0, 0.0, 0.0691], ["N", 0.1667, 0.3333, 0.0691], ["N", 0.3333, 0.6667, 0.0691], ["N", 0.3333, 0.1667, 0.0691], ["N", 0.5, 0.5, 0.0691], ["N", 0.6667, 0.8333, 0.0691], ["N", 0.5, 0.0, 0.0691], ["N", 0.6667, 0.3333, 0.0691], ["N", 0.8333, 0.6667, 0.0691], ["N", 0.8333, 0.1667, 0.0691], ["Ga", 0.0, 0.5, 0.1108], ["Ga", 0.1667, 0.8333, 0.1108], ["Ga", 0.0, 0.0, 0.1108], ["Ga", 0.1667, 0.3333, 0.1108], ["Ga", 0.3333, 0.6667, 0.1108], ["Ga", 0.3333, 0.1667, 0.1108], ["Ga", 0.5, 0.5, 0.1108], ["Ga", 0.6667, 0.8333, 0.1108], ["Ga", 0.5, 0.0, 0.1108], ["Ga", 0.6667, 0.3333, 0.1108], ["Ga", 0.8333, 0.6667, 0.1108], ["Ga", 0.8333, 0.1667, 0.1108], ["N", 0.1667, 0.6667, 0.1245], ["N", 0.3333, 1.0, 0.1245], ["N", 0.1667, 0.1667, 0.1245], ["N", 0.3333, 0.5, 0.1245], ["N", 0.5, 0.8333, 0.1245], ["N", 0.5, 0.3333, 0.1245], ["N", 0.6667, 0.6667, 0.1245], ["N", 0.8333, 1.0, 0.1245], ["N", 0.6667, 0.1667, 0.1245], ["N", 0.8333, 0.5, 0.1245], ["N", 0.0, 0.8333, 0.1245], ["N", 1.0, 0.3333, 0.1245], ["Ga", 0.1667, 0.6667, 0.1662], ["Ga", 0.3333, 1.0, 0.1662], ["Ga", 0.1667, 0.1667, 0.1662], ["Ga", 0.3333, 0.5, 0.1662], ["Ga", 0.5, 0.8333, 0.1662], ["Ga", 0.5, 0.3333, 0.1662], ["Ga", 0.6667, 0.6667, 0.1662], ["Ga", 0.8333, 1.0, 0.1662], ["Ga", 0.6667, 0.1667, 0.1662], ["Ga", 0.8333, 0.5, 0.1662], ["Ga", 0.0, 0.8333, 0.1662], ["Ga", 1.0, 0.3333, 0.1662], ["N", 0.0, 0.5, 0.1799], ["N", 0.1667, 0.8333, 0.1799], ["N", 0.0, 0.0, 0.1799], ["N", 0.1667, 0.3333, 0.1799], ["N", 0.3333, 0.6667, 0.1799], ["N", 0.3333, 0.1667, 0.1799], ["N", 0.5, 0.5, 0.1799], ["N", 0.6667, 0.8333, 0.1799], ["N", 0.5, 0.0, 0.1799], ["N", 0.6667, 0.3333, 0.1799], ["N", 0.8333, 0.6667, 0.1799], ["N", 0.8333, 0.1667, 0.1799], ["Ga", 0.0, 0.5, 0.2216], ["Ga", 0.1667, 0.8333, 0.2216], ["Ga", 0.0, 0.0, 0.2216], ["Ga", 0.1667, 0.3333, 0.2216], ["Ga", 0.3333, 0.6667, 0.2216], ["Ga", 0.3333, 0.1667, 0.2216], ["Ga", 0.5, 0.5, 0.2216], ["Ga", 0.6667, 0.8333, 0.2216], ["Ga", 0.5, 0.0, 0.2216], ["Ga", 0.6667, 0.3333, 0.2216], ["Ga", 0.8333, 0.6667, 0.2216], ["Ga", 0.8333, 0.1667, 0.2216], ["N", 0.1667, 0.6667, 0.2353], ["N", 0.3333, 1.0, 0.2353], ["N", 0.1667, 0.1667, 0.2353], ["N", 0.3333, 0.5, 0.2353], ["N", 0.5, 0.8333, 0.2353], ["N", 0.5, 0.3333, 0.2353], ["N", 0.6667, 0.6667, 0.2353], ["N", 0.8333, 1.0, 0.2353], ["N", 0.6667, 0.1667, 0.2353], ["N", 0.8333, 0.5, 0.2353], ["N", 0.0, 0.8333, 0.2353], ["N", 1.0, 0.3333, 0.2353], ["H", 0.3333, 1.0, 0.257], ["H", 0.1667, 0.1667, 0.257], ["H", 0.3333, 0.5, 0.257], ["H", 0.5, 0.8333, 0.257], ["H", 0.6667, 0.6667, 0.257], ["H", 0.6667, 0.1667, 0.257], ["H", 0.8333, 0.5, 0.257], ["H", 0.0, 0.8333, 0.257], ["H", 1.0, 0.3333, 0.257], ["O", 0.6718, 0.7646, 0.7305], ["Si", 0.0791, 0.9513, 0.6524], ["O", 0.4546, 0.9775, 0.9604], ["O", 0.2821, 0.0376, 0.8389], ["O", 0.9091, 0.0732, 0.8191], ["O", 0.5808, 0.5989, 0.8669], ["O", 0.137, 0.3064, 0.9611], ["O", 0.6027, 0.4136, 0.6751], ["O", 0.7863, 0.1921, 0.7185], ["O", 0.9485, 0.4411, 0.6345], ["O", 0.0247, 0.4145, 0.6914], ["O", 0.8638, 0.9989, 0.9223], ["O", 0.833, 0.152, 0.7711], ["P", 0.7658, 0.3594, 0.8332], ["O", 0.2437, 0.6573, 0.8806], ["Si", 0.99, 0.1652, 0.8465], ["O", 0.4778, 0.0594, 0.777], ["O", 0.9744, 0.9744, 0.633], ["Si", 0.8169, 0.2612, 0.7502], ["O", 0.1611, 0.0983, 0.6711], ["O", 0.3186, 0.2089, 0.9625], ["Si", 0.1772, 0.1883, 0.9505], ["O", 0.0519, 0.6388, 0.9133], ["O", 0.7848, 0.1068, 0.9659], ["Si", 0.4225, 0.5102, 0.67], ["Si", 0.476, 0.4583, 0.7862], ["Si", 0.9544, 0.4725, 0.6682], ["O", 0.8987, 0.5801, 0.6818], ["O", 0.3307, 0.7802, 0.6926], ["O", 0.0376, 0.0297, 0.9606], ["O", 0.9915, 0.8348, 0.6764], ["P", 0.0558, 0.4333, 0.8169], ["P", 0.3191, 0.976, 0.866], ["O", 0.3112, 0.4694, 0.8668], ["P", 0.2297, 0.7426, 0.7219], ["O", 0.8047, 0.6659, 0.9621], ["O", 0.5493, 0.8521, 0.7689], ["Si", 0.5774, 0.2284, 0.785], ["O", 0.1089, 0.758, 0.717], ["P", 0.2745, 0.6778, 0.6657], ["O", 0.149, 0.5789, 0.8243], ["Si", 0.4445, 0.4689, 0.8518], ["O", 0.0649, 0.1414, 0.7737], ["P", 0.641, 0.3085, 0.667], ["O", 0.4109, 0.3109, 0.8584], ["O", 0.3257, 0.3437, 0.678], ["O", 0.3411, 0.7177, 0.961], ["Si", 0.597, 0.7004, 0.893], ["O", 0.1914, 0.8347, 0.9633], ["Si", 0.0736, 0.436, 0.7239], ["O", 0.6703, 0.796, 0.962], ["Si", 0.2744, 0.1596, 0.8592], ["O", 0.5456, 0.0032, 0.6359], ["O", 0.0008, 0.8689, 0.9153], ["Si", 0.9011, 0.0638, 0.7844], ["O", 0.0811, 0.5048, 0.9661], ["O", 0.6159, 0.2721, 0.635], ["O", 0.3041, 0.0825, 0.8871], ["O", 0.2065, 0.5942, 0.7286], ["P", 0.6489, 0.63, 0.7143], ["O", 0.3443, 0.2197, 0.6348], ["O", 0.4406, 0.483, 0.8185], ["O", 0.6683, 0.8626, 0.6374], ["Si", 0.2958, 0.5539, 0.8925], ["P", 0.3236, 0.8409, 0.9512], ["O", 0.4419, 0.961, 0.8661], ["P", 0.1771, 0.7296, 0.8972], ["O", 0.8291, 0.6659, 0.639], ["O", 0.1257, 0.1421, 0.9177], ["O", 0.6923, 0.2846, 0.7599], ["O", 0.6718, 0.0013, 0.6794], ["O", 0.9525, 0.4137, 0.746], ["Si", 0.6427, 0.0989, 0.7018], ["O", 0.8856, 0.1107, 0.8735], ["O", 0.54, 0.5322, 0.9606], ["Si", 0.0752, 0.4049, 0.9413], ["O", 0.1765, 0.8329, 0.8745], ["Si", 0.7695, 0.0226, 0.8967], ["O", 0.669, 0.8642, 0.8857], ["O", 0.3267, 0.3839, 0.7696], ["O", 0.4462, 0.6493, 0.9074], ["O", 0.3088, 0.8375, 0.9182], ["O", 0.1285, 0.3328, 0.7344], ["P", 0.2445, 0.2368, 0.6544], ["O", 0.3494, 0.742, 0.6378], ["O", 0.6857, 0.6742, 0.9184], ["O", 0.7912, 0.3074, 0.8601], ["O", 0.8023, 0.8987, 0.7768], ["P", 0.9954, 0.9896, 0.9251], ["O", 0.6608, 0.527, 0.7313], ["P", 0.6744, 0.9991, 0.6465], ["O", 0.6981, 0.2859, 0.9576], ["O", 0.8089, 0.1275, 0.6362], ["O", 0.5395, 0.999, 0.7257], ["O", 0.6956, 0.0945, 0.9142], ["O", 0.0522, 0.3295, 0.8409], ["Si", 0.16, 0.3094, 0.7672], ["O", 0.3009, 0.5564, 0.6722], ["O", 0.5152, 0.3345, 0.7851], ["O", 0.1577, 0.2867, 0.6379], ["Si", 0.7643, 0.2, 0.9417], ["O", 0.9228, 0.3055, 0.9297], ["O", 0.1896, 0.4548, 0.9168], ["Si", 0.6484, 0.7821, 0.7649], ["O", 0.1221, 0.6302, 0.6631], ["O", 0.7427, 0.4793, 0.8304], ["P", 0.8673, 0.6883, 0.6704], ["O", 0.5601, 0.1671, 0.6851], ["O", 0.5087, 0.5865, 0.6985], ["P", 0.6739, 0.6662, 0.951], ["O", 0.3183, 0.8272, 0.7477], ["O", 0.1262, 0.1496, 0.8552], ["O", 0.6443, 0.2282, 0.8156], ["O", 0.5775, 0.6234, 0.7771], ["O", 0.8998, 0.3864, 0.8106], ["O", 0.1053, 0.3849, 0.7897], ["O", 0.7537, 0.6973, 0.6881], ["Si", 0.4785, 0.9407, 0.7568], ["O", 0.1775, 0.9075, 0.6357], ["O", 0.7896, 0.337, 0.6739], ["O", 0.4869, 0.5409, 0.6389]]}, "definitions": "The barrier for holes is the channel's valence edge less the insulator's, and that for electrons is the insulator's conduction edge less the channel's. By our own rule, the glass's valence edge passes over one filled level for every 20 anions, which in oxides usually puts it 0.2 to 0.7 eV under the highest, and with nitrogen can put it further. Its conduction edge passes over up to as many empty levels that are spread over fewer than ten atoms.", "run_times": ["r²SCAN and HSE06 on the channel's crystal (4 atoms): 11 s on 16 vCPUs (Intel Xeon).", "melt, quench and vibrations of the glass with PET-MAD, 6 runs (112 atoms): 1,747 to 2,928 s each on 4 vCPUs (AMD EPYC).", "r²SCAN relaxation of the glass in the DFT code, 6 runs (112 atoms): 203 to 771 s each on 16 vCPUs (AMD EPYC, Intel Xeon).", "levels of the glass in the DFT code, once with HSE06 and twice with dielectric-dependent PBE0, 6 runs (112 atoms): 220 to 717 s each on 16 vCPUs (AMD EPYC, Intel Xeon).", "melt and quench of the insulator on the channel with PET-MAD, 10 runs (289 atoms): 1,293 to 3,683 s each on 16 vCPUs (AMD EPYC).", "r²SCAN relaxation of the stack in the DFT code, 10 runs (379 atoms): 334 to 2,213 s each on 16 vCPUs (AMD EPYC, Intel Xeon)."]}